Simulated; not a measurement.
{"material": "amorphous Sc₀.₆Ga₀.₄O₁.₅ on monolayer WSe₂", "family": "amorphous insulators on monolayer channels", "design": {"channel": "WSe2", "host": "Sc", "guest": "Ga", "share": 0.4, "nitrogen": 0}, "what": "one periodic stack of amorphous Sc₀.₆Ga₀.₄O₁.₅ and monolayer WSe₂, with two interfaces", "formula": "Ga21Sc31W12H8O82Se24", "method": "A stack is periodic, with one perfect trigonal prismatic sheet of 12 formula units between the two faces of a film of the insulator. The film was melted and quenched alone by the learned potential PET-MAD, with every mass set to 25 u, and four hydrogens on each face, which extra anions balance (two H₂O in an oxide). Restraints kept it within 21 Å, the anions apart, and each hydrogen on an anion near its face. That potential, with D3's dispersion, laid the sheet on the film and set the stack's height. Then r²SCAN+rVV10 relaxed its atoms for up to about eight steps at Γ, and r²SCAN at one other k-point lined up the sheet and the film's middle by the potentials at their atoms. The insulator's edges are medians over 6 cells of the glass alone, which PET-MAD quenched and r²SCAN relaxed. They are from PBE0 with 1/ε∞ of exact exchange, in one snapshot of PET-MAD's zero-point and 300 K vibrations. The sheet is cut from the 2H crystal, as r²SCAN+rVV10 relaxes that. Its edges are the free sheet's in HSE06, each moved as spin–orbit coupling moves r²SCAN's. The code is our DFT code, but for the crystal, the spin–orbit shifts and the glass's ε∞, which are VASP's.", "check_against_measurements": {"summary": "This method failed its check, against 20 barriers for holes by photoemission on MoS₂ and WS₂ of one or more layers. A change of insulator was 1.31 eV off (root mean square), where 0.5 was allowed and predicting no change gives 1.28. The values were 1.0 eV off, and the worst, one each of TiO₂ and ZnO, 2.5 eV. Three changes of channel on silica were 0.95 eV off, against 0.57. Six conduction edges by internal photoemission were from 0.4 eV too low to 1.4 eV too high. These figures are from before hydrogen was tethered to the anions in the melt. The channel's gap, which the barrier for electrons subtracts, is unchecked, as are the density, the permittivity and the bonds.", "properties": {}}, "caveats": ["The barriers rest on the dipoles of the film's faces, which the potential and the assumed amount of hydrogen set, and the standard errors leave that out. The potential feels no long-range field, and nothing keeps a film unpolarised. So a stack's barriers are for the film's middle, between faces whose own can differ by 2 eV. An insulator that is grown on a sheet may meet it quite differently, and its screening of the sheet's gap isn't included.", "A stack has a gap if r²SCAN gives it over 0.3 eV at its one k-point. The others are averaged in, and the mean is unsound if they are the majority.", "By our own rule, a cell is partly crystallised if its cations' strongest Bragg peak is over half a perfect crystal's. Glassy ones have 0.15 to 0.4 of it, and some lie between.", "The hybrid's gaps of these glasses can miss those of real films by about 2 eV either way. Silica's is 9.9 eV against a measured 8.9 (Afanas'ev and Stesmans, 2000).", "The quick quench leaves defects in some films, such as molecules of water, or silicon with under four anions."], "this_stack": {"electron_barrier_ev": 1.575, "hole_barrier_ev": 2.091, "r2scan_gap_at_one_k_point_ev": 2.278}, "mean_of_all_stacks": {"electron_barrier_ev": 1.123, "hole_barrier_ev": 2.538, "percent_with_a_gap": 100.0}, "partly_crystallised": false, "strongest_bragg_peak_of_the_cations": 0.192, "closest_pair_across_without_hydrogen": {"atoms": "Se–O", "angstrom": 3.13}, "hydrogens_on_no_anion": 0, "oxygens_with_two_or_more_hydrogens": 1, "quench_ps": 15.0, "structure_from_learned_potential": {"lattice_angstrom": [[11.424, 0.0, 0.0], [-5.712, 9.894, 0.0], [0.0, 0.0, 24.641]], "sites_fractional": [["W", 0.183, 0.6741, 0.0671], ["Se", 0.85, 0.3428, 0.0002], ["Se", 0.851, 0.3405, 0.1352], ["W", 0.3507, 0.0102, 0.067], ["Se", 0.0159, 0.6749, 0.0006], ["Se", 0.0189, 0.6758, 0.1356], ["W", 0.1841, 0.1753, 0.0672], ["Se", 0.8499, 0.8408, 0.0008], ["Se", 0.8504, 0.8427, 0.1361], ["W", 0.3501, 0.5085, 0.0674], ["Se", 0.0163, 0.1745, 0.9999], ["Se", 0.0171, 0.1749, 0.1338], ["W", 0.5189, 0.842, 0.0671], ["Se", 0.1836, 0.5083, 0.9997], ["Se", 0.1834, 0.5083, 0.1349], ["W", 0.5178, 0.3424, 0.0681], ["Se", 0.1827, 0.0079, 0.0], ["Se", 0.1846, 0.0097, 0.135], ["W", 0.6842, 0.6752, 0.0688], ["Se", 0.3516, 0.3422, 0.0002], ["Se", 0.3498, 0.3422, 0.1349], ["W", 0.8492, 0.0077, 0.0677], ["Se", 0.5185, 0.6743, 0.0003], ["Se", 0.516, 0.675, 0.1353], ["W", 0.6836, 0.1751, 0.0675], ["Se", 0.3505, 0.8421, 0.9998], ["Se", 0.3517, 0.8422, 0.1328], ["W", 0.8511, 0.5084, 0.0689], ["Se", 0.5177, 0.1771, 0.9997], ["Se", 0.5166, 0.1749, 0.1352], ["W", 0.017, 0.8422, 0.0683], ["Se", 0.686, 0.5096, 0.0021], ["Se", 0.6836, 0.5081, 0.1365], ["W", 0.0168, 0.3422, 0.0671], ["Se", 0.6842, 0.0092, 0.9997], ["Se", 0.6834, 0.0085, 0.1351], ["O", 0.8025, 0.3404, 0.2647], ["O", 0.755, 0.2272, 0.4635], ["Sc", 0.4286, 0.2502, 0.3545], ["O", 0.4039, 0.8047, 0.335], ["Sc", 0.2671, 0.9668, 0.6069], ["Sc", 0.8035, 0.7733, 0.305], ["Sc", 0.5681, 0.3835, 0.8223], ["O", 0.7513, 0.3706, 0.8104], ["O", 0.6407, 0.0109, 0.6945], ["Ga", 0.6553, 0.1937, 0.2987], ["Sc", 0.7406, 0.4821, 0.7038], ["Ga", 0.3376, 0.0249, 0.77], ["O", 0.6051, 0.7258, 0.7011], ["O", 0.8312, 0.3765, 0.6685], ["Ga", 0.3228, 0.2739, 0.5496], ["O", 0.0208, 0.6406, 0.4465], ["Sc", 0.5729, 0.0707, 0.432], ["Ga", 0.2825, 0.2267, 0.7955], ["O", 0.3453, 0.4847, 0.3024], ["O", 0.9861, 0.266, 0.5981], ["Ga", 0.5167, 0.5567, 0.3284], ["Sc", 0.2017, 0.39, 0.3548], ["O", 0.7887, 0.7844, 0.4966], ["Sc", 0.9643, 0.4977, 0.7981], ["O", 0.2861, 0.6855, 0.4922], ["O", 0.4928, 0.2081, 0.4263], ["Sc", 0.6937, 0.791, 0.4261], ["O", 0.1256, 0.773, 0.3433], ["Sc", 0.0894, 0.1556, 0.4435], ["Ga", 0.3608, 0.9237, 0.305], ["O", 0.8938, 0.0548, 0.4015], ["Ga", 0.6073, 0.3125, 0.488], ["O", 0.3835, 0.4069, 0.81], ["O", 0.1987, 0.5586, 0.3952], ["O", 0.372, 0.9252, 0.4285], ["Sc", 0.7336, 0.5867, 0.541], ["O", 0.7576, 0.6047, 0.6386], ["O", 0.0792, 0.9603, 0.5998], ["Sc", 0.9588, 0.3109, 0.6826], ["Ga", 0.9673, 0.3705, 0.2861], ["O", 0.817, 0.8982, 0.6208], ["O", 0.9896, 0.8611, 0.7064], ["Ga", 0.4646, 0.9529, 0.687], ["O", 0.6023, 0.8877, 0.5364], ["O", 0.0122, 0.3743, 0.7626], ["O", 0.5918, 0.464, 0.8924], ["O", 0.8253, 0.7361, 0.386], ["O", 0.3589, 0.039, 0.6935], ["O", 0.5382, 0.0237, 0.2744], ["O", 0.58, 0.313, 0.6672], ["Sc", 0.042, 0.0489, 0.7463], ["O", 0.0852, 0.5504, 0.2921], ["O", 0.9858, 0.3025, 0.353], ["Ga", 0.2201, 0.6644, 0.6504], ["O", 0.721, 0.3869, 0.5522], ["Sc", 0.7496, 0.9273, 0.696], ["O", 0.2194, 0.1497, 0.4987], ["O", 0.1266, 0.4815, 0.6654], ["O", 0.2196, 0.2689, 0.6099], ["O", 0.0278, 0.2543, 0.2601], ["O", 0.3735, 0.1669, 0.5919], ["O", 0.9404, 0.0347, 0.5291], ["Sc", 0.3811, 0.2573, 0.664], ["O", 0.1123, 0.1966, 0.811], ["O", 0.7005, 0.1286, 0.3603], ["Sc", 0.4395, 0.6758, 0.5382], ["O", 0.3262, 0.5807, 0.7795], ["Ga", 0.5973, 0.6202, 0.6432], ["O", 0.4838, 0.3795, 0.5096], ["O", 0.6014, 0.3147, 0.3156], ["Sc", 0.8872, 0.2953, 0.5336], ["O", 0.2067, 0.8942, 0.5269], ["O", 0.1231, 0.6976, 0.8004], ["O", 0.25, 0.3694, 0.4316], ["O", 0.3243, 0.0481, 0.3357], ["O", 0.997, 0.935, 0.3048], ["O", 0.4289, 0.936, 0.6103], ["O", 0.2311, 0.8441, 0.2467], ["Ga", 0.0691, 0.6031, 0.3749], ["O", 0.6566, 0.5675, 0.2873], ["Sc", 0.3846, 0.7588, 0.4167], ["Sc", 0.3139, 0.0354, 0.4722], ["O", 0.3269, 0.6372, 0.6025], ["O", 0.3751, 0.2901, 0.2704], ["Ga", 0.0677, 0.6991, 0.2732], ["O", 0.9133, 0.603, 0.7445], ["Ga", 0.5643, 0.0191, 0.5614], ["Ga", 0.6895, 0.2932, 0.6185], ["Sc", 0.9577, 0.773, 0.6333], ["Ga", 0.7621, 0.8878, 0.5496], ["O", 0.8732, 0.5087, 0.3613], ["Sc", 0.0203, 0.9075, 0.516], ["Sc", 0.1726, 0.4753, 0.4737], ["O", 0.1545, 0.9581, 0.7875], ["O", 0.4991, 0.6479, 0.4549], ["O", 0.0032, 0.2802, 0.4684], ["Sc", 0.1856, 0.428, 0.5964], ["Sc", 0.1277, 0.9515, 0.3591], ["O", 0.8398, 0.9413, 0.7724], ["Ga", 0.8637, 0.2042, 0.4107], ["O", 0.0576, 0.4847, 0.5386], ["Sc", 0.1733, 0.3992, 0.807], ["O", 0.5948, 0.6459, 0.5703], ["Sc", 0.4755, 0.5516, 0.7458], ["O", 0.1578, 0.1772, 0.3609], ["O", 0.4462, 0.4645, 0.6715], ["O", 0.7198, 0.1643, 0.5858], ["O", 0.4156, 0.1853, 0.8096], ["O", 0.7147, 0.5031, 0.4651], ["Sc", 0.9615, 0.0872, 0.3204], ["Ga", 0.4335, 0.4608, 0.4547], ["O", 0.9568, 0.1171, 0.6884], ["Ga", 0.0429, 0.7823, 0.7607], ["Ga", 0.8505, 0.6041, 0.4186], ["Sc", 0.3106, 0.7447, 0.7825], ["Sc", 0.1066, 0.6841, 0.5253], ["O", 0.0799, 0.4634, 0.8607], ["Sc", 0.0105, 0.0995, 0.6095], ["O", 0.9373, 0.7086, 0.5483], ["O", 0.1269, 0.745, 0.6223], ["O", 0.6246, 0.5061, 0.7597], ["O", 0.3047, 0.4592, 0.5277], ["O", 0.5095, 0.1012, 0.5097], ["O", 0.614, 0.7377, 0.3462], ["O", 0.4284, 0.939, 0.7877], ["O", 0.7803, 0.9471, 0.2906], ["Sc", 0.6135, 0.9185, 0.329], ["Ga", 0.7648, 0.4853, 0.2977], ["O", 0.2402, 0.1887, 0.7221], ["O", 0.5958, 0.903, 0.4161], ["O", 0.1001, 0.9631, 0.4377], ["O", 0.488, 0.4381, 0.3856], ["O", 0.327, 0.7755, 0.7035], ["O", 0.8945, 0.6545, 0.2635], ["H", 0.4614, 0.3341, 0.2519], ["H", 0.3508, 0.3637, 0.2744], ["H", 0.0378, 0.2447, 0.2215], ["H", 0.2689, 0.8375, 0.2122], ["H", 0.1082, 0.502, 0.8963], ["H", 0.5304, 0.4925, 0.9049], ["H", 0.7312, 0.2781, 0.8128], ["H", 0.8137, 0.9762, 0.8026]]}, "structure_after_r2scan": {"lattice_angstrom": [[11.424, 0.0, 0.0], [-5.712, 9.894, 0.0], [0.0, 0.0, 24.641]], "sites_fractional": [["W", 0.2506, 0.6732, 0.0712], ["Se", 0.9166, 0.34, 0.0033], ["Se", 0.9176, 0.34, 0.1388], ["W", 0.4168, 0.0076, 0.0712], ["Se", 0.0833, 0.6735, 0.0037], ["Se", 0.0819, 0.6723, 0.1382], ["W", 0.2515, 0.1742, 0.0706], ["Se", 0.917, 0.8403, 0.0036], ["Se", 0.9171, 0.8406, 0.1395], ["W", 0.4172, 0.5075, 0.0709], ["Se", 0.0835, 0.1734, 0.0032], ["Se", 0.0848, 0.1737, 0.1381], ["W", 0.5846, 0.841, 0.0716], ["Se", 0.2507, 0.5075, 0.003], ["Se", 0.2507, 0.5068, 0.1391], ["W", 0.585, 0.3413, 0.0706], ["Se", 0.2506, 0.0071, 0.003], ["Se", 0.251, 0.0091, 0.1389], ["W", 0.7511, 0.6731, 0.0716], ["Se", 0.418, 0.3412, 0.0029], ["Se", 0.4184, 0.3413, 0.1381], ["W", 0.9163, 0.0066, 0.0713], ["Se", 0.5848, 0.6745, 0.0038], ["Se", 0.584, 0.6735, 0.1392], ["W", 0.7503, 0.1732, 0.0713], ["Se", 0.4175, 0.8406, 0.0037], ["Se", 0.4174, 0.8408, 0.1389], ["W", 0.9155, 0.5058, 0.0713], ["Se", 0.584, 0.1737, 0.0032], ["Se", 0.5838, 0.1744, 0.139], ["W", 0.0841, 0.8417, 0.0713], ["Se", 0.7515, 0.5074, 0.0032], ["Se", 0.7496, 0.506, 0.1395], ["W", 0.0843, 0.341, 0.0708], ["Se", 0.7503, 0.0069, 0.0034], ["Se", 0.7507, 0.0075, 0.1396], ["O", 0.7893, 0.3369, 0.2627], ["O", 0.7376, 0.2225, 0.4633], ["Sc", 0.413, 0.2469, 0.3522], ["O", 0.3889, 0.8035, 0.3349], ["Sc", 0.2473, 0.9676, 0.6063], ["Sc", 0.7883, 0.772, 0.3046], ["Sc", 0.5497, 0.3956, 0.8207], ["O", 0.7232, 0.3737, 0.7892], ["O", 0.6213, 0.0142, 0.6969], ["Ga", 0.641, 0.1921, 0.2969], ["Sc", 0.7186, 0.4785, 0.7058], ["Ga", 0.3208, 0.0295, 0.7714], ["O", 0.5844, 0.7294, 0.6994], ["O", 0.8114, 0.3758, 0.6673], ["Ga", 0.3026, 0.2756, 0.5491], ["O", 0.0018, 0.6359, 0.4459], ["Sc", 0.5548, 0.069, 0.4316], ["Ga", 0.2661, 0.2334, 0.796], ["O", 0.329, 0.4824, 0.3008], ["O", 0.9677, 0.2651, 0.598], ["Ga", 0.501, 0.5559, 0.326], ["Sc", 0.185, 0.3875, 0.3537], ["O", 0.7694, 0.7839, 0.4973], ["Sc", 0.942, 0.5005, 0.7925], ["O", 0.2678, 0.6829, 0.4916], ["O", 0.4766, 0.2072, 0.4247], ["Sc", 0.6765, 0.789, 0.4258], ["O", 0.1079, 0.7696, 0.343], ["Sc", 0.0716, 0.1532, 0.4435], ["Ga", 0.348, 0.9227, 0.3039], ["O", 0.8756, 0.0515, 0.4011], ["Ga", 0.5872, 0.3125, 0.4872], ["O", 0.3724, 0.414, 0.8099], ["O", 0.1816, 0.5556, 0.3947], ["O", 0.354, 0.9241, 0.4282], ["Sc", 0.7156, 0.5876, 0.5408], ["O", 0.7385, 0.6052, 0.6383], ["O", 0.0574, 0.9558, 0.5999], ["Sc", 0.9377, 0.309, 0.681], ["Ga", 0.9529, 0.3676, 0.2857], ["O", 0.7943, 0.9051, 0.6199], ["O", 0.9725, 0.8698, 0.7052], ["Ga", 0.4463, 0.9562, 0.6861], ["O", 0.5815, 0.887, 0.5352], ["O", 0.9908, 0.3742, 0.7612], ["O", 0.6137, 0.48, 0.8906], ["O", 0.8093, 0.7358, 0.3861], ["O", 0.3411, 0.042, 0.6948], ["O", 0.5244, 0.0212, 0.2732], ["O", 0.56, 0.3146, 0.6666], ["Sc", 0.0236, 0.0537, 0.7474], ["O", 0.0699, 0.547, 0.2925], ["O", 0.9675, 0.2992, 0.3531], ["Ga", 0.2042, 0.6657, 0.6511], ["O", 0.699, 0.3874, 0.5514], ["Sc", 0.7306, 0.9302, 0.6962], ["O", 0.1995, 0.1467, 0.4994], ["O", 0.1077, 0.4823, 0.6655], ["O", 0.1992, 0.267, 0.6103], ["O", 0.0265, 0.2594, 0.2626], ["O", 0.3533, 0.1673, 0.5916], ["O", 0.9236, 0.0353, 0.5282], ["Sc", 0.3606, 0.2584, 0.664], ["O", 0.0966, 0.2033, 0.8124], ["O", 0.6832, 0.1273, 0.3595], ["Sc", 0.4215, 0.6733, 0.5379], ["O", 0.3014, 0.5811, 0.7801], ["Ga", 0.5795, 0.6207, 0.643], ["O", 0.4622, 0.3757, 0.5075], ["O", 0.5838, 0.3119, 0.3116], ["Sc", 0.8701, 0.293, 0.5332], ["O", 0.1892, 0.8932, 0.5271], ["O", 0.0994, 0.6999, 0.7991], ["O", 0.2336, 0.368, 0.4309], ["O", 0.3082, 0.0449, 0.3337], ["O", 0.9816, 0.9316, 0.3049], ["O", 0.4109, 0.9383, 0.6103], ["O", 0.2223, 0.8335, 0.2451], ["Ga", 0.0505, 0.5987, 0.3745], ["O", 0.6432, 0.568, 0.2862], ["Sc", 0.3673, 0.7574, 0.4163], ["Sc", 0.2961, 0.0348, 0.4723], ["O", 0.3087, 0.6378, 0.6023], ["O", 0.3398, 0.2757, 0.2703], ["Ga", 0.0541, 0.6961, 0.2732], ["O", 0.9044, 0.6122, 0.7356], ["Ga", 0.5457, 0.0196, 0.5609], ["Ga", 0.6694, 0.2949, 0.6176], ["Sc", 0.9406, 0.7661, 0.6347], ["Ga", 0.7439, 0.8919, 0.5484], ["O", 0.854, 0.5065, 0.36], ["Sc", 0.0019, 0.9053, 0.5164], ["Sc", 0.1555, 0.4728, 0.4733], ["O", 0.1367, 0.9632, 0.787], ["O", 0.4809, 0.6447, 0.454], ["O", 0.9861, 0.2786, 0.4681], ["Sc", 0.1666, 0.4277, 0.5968], ["Sc", 0.112, 0.9488, 0.3593], ["O", 0.8205, 0.9446, 0.7735], ["Ga", 0.8455, 0.2007, 0.4103], ["O", 0.0394, 0.4826, 0.5383], ["Sc", 0.1485, 0.402, 0.8074], ["O", 0.5742, 0.6426, 0.57], ["Sc", 0.4546, 0.5576, 0.7444], ["O", 0.1401, 0.1731, 0.3617], ["O", 0.4269, 0.466, 0.6714], ["O", 0.7005, 0.1654, 0.5855], ["O", 0.4003, 0.1925, 0.8087], ["O", 0.6953, 0.5032, 0.4642], ["Sc", 0.9476, 0.0852, 0.3204], ["Ga", 0.4181, 0.4586, 0.4517], ["O", 0.9374, 0.1175, 0.6886], ["Ga", 0.0275, 0.7895, 0.7579], ["Ga", 0.8324, 0.6018, 0.4176], ["Sc", 0.2884, 0.7475, 0.7837], ["Sc", 0.0896, 0.6821, 0.5245], ["O", 0.0506, 0.469, 0.8584], ["Sc", 0.9907, 0.0968, 0.6097], ["O", 0.9199, 0.7064, 0.5484], ["O", 0.1108, 0.7455, 0.6227], ["O", 0.6091, 0.5213, 0.7591], ["O", 0.2844, 0.4557, 0.5285], ["O", 0.491, 0.1017, 0.5091], ["O", 0.5975, 0.7355, 0.3455], ["O", 0.4052, 0.9394, 0.7924], ["O", 0.7664, 0.9458, 0.2905], ["Sc", 0.5986, 0.9171, 0.3286], ["Ga", 0.7487, 0.4831, 0.2953], ["O", 0.2214, 0.1958, 0.7229], ["O", 0.5783, 0.9009, 0.4155], ["O", 0.0834, 0.9605, 0.4379], ["O", 0.47, 0.4348, 0.3825], ["O", 0.3088, 0.7793, 0.7044], ["O", 0.8818, 0.6518, 0.2615], ["H", 0.4126, 0.301, 0.2447], ["H", 0.3281, 0.358, 0.2738], ["H", 0.06, 0.2625, 0.2264], ["H", 0.2632, 0.8047, 0.2177], ["H", 0.0838, 0.5267, 0.8897], ["H", 0.636, 0.5708, 0.8999], ["H", 0.6977, 0.2799, 0.7843], ["H", 0.7921, 0.9763, 0.8041]]}, "definitions": "The barrier for holes is the channel's valence edge less the insulator's, and that for electrons is the insulator's conduction edge less the channel's. By our own rule, the glass's valence edge passes over one filled level for every 20 anions, which in oxides usually puts it 0.2 to 0.7 eV under the highest, and with nitrogen can put it further. Its conduction edge passes over up to as many empty levels that are spread over fewer than ten atoms.", "run_times": ["r²SCAN and HSE06 on the channel in our DFT code, 2 runs (3 to 12 atoms): 24 to 45 s each on 16 vCPUs (AMD EPYC, Intel Xeon).", "melt, quench and vibrations of the glass with PET-MAD, 6 runs (115 atoms): 1,354 to 2,599 s each on 4 vCPUs (AMD EPYC, Intel Xeon).", "r²SCAN relaxation of the glass in our DFT code, 6 runs (115 atoms): 100 to 635 s each on 16 vCPUs (AMD EPYC, Intel Xeon).", "levels of the glass in our DFT code, once with HSE06 and twice with dielectric-dependent PBE0, 6 runs (115 atoms): 388 to 642 s each on 16 vCPUs (AMD EPYC).", "melt and quench of the film with PET-MAD, 16 runs (142 atoms): 1,538 to 1,865 s each on 4 vCPUs (AMD EPYC, Intel Xeon).", "relaxation of the sheet on the film with PET-MAD and D3, 16 runs (178 atoms): 248 to 851 s each on 4 vCPUs (AMD EPYC, Intel Xeon).", "r²SCAN+rVV10 relaxation of the stack in our DFT code, 16 runs (178 atoms): 82 to 169 s each on 16 vCPUs (AMD EPYC, Intel Xeon)."]}